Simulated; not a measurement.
{"formula": "La4Zn2S", "space_group": "C2/m", "property": "plasma frequency and Fermi velocity", "method": {"name": "r²SCAN", "program": "The DFT code and BoltzTraP2 26.3.1", "known_error": "In our tests on 28 metals, its plasma frequencies missed the measured ones by 13% in the median and were mostly too high, most of all in the magnets Fe and FeSn, at 1.7 and 2.6 times the measured."}, "notes": ["BoltzTraP2 interpolated the bands from 1058 irreducible k-points. The sums over the Fermi surface are at 300 K, without spin–orbit coupling. The plasma frequency is Drude's, unscreened. All electrons are taken to have one mean free path λ, which isn't calculated. Correlations that make electrons heavier are left out.", "These are the figures of the magnetic order that is given, and can change much with that order."], "caution": "The crystal's structure or ground state is in some doubt; see the notes after the results.", "structure": {"cell": {"a": 13.605, "b": 4.163, "c": 9.015, "beta": 125.69}, "sites": [["La", "4i", 0.092, 0, 0.385], ["La", "4i", 0.3287, 0, 0.9179], ["Zn", "4i", 0.3908, 0, 0.3292], ["S", "2a", 0, 0, 0]], "relaxed_in": "r²SCAN", "starting_structure": "a calculated one from the Alexandria database"}, "values": {"plasma_frequency_eV": 2.04, "rms_fermi_velocity_1e5_m_per_s": 2.46, "resistivity_times_mean_free_path_1e-16_ohm_m2": 31.0, "lowest_plasma_frequency_eV": 1.46, "highest_plasma_frequency_eV": 2.77, "resistivity_times_mean_free_path_along_best_axis_1e-16_ohm_m2": 18.4, "resistivity_times_mean_free_path_along_worst_axis_1e-16_ohm_m2": 51.2}, "ground_state": {"method": "r²SCAN", "program": "dft", "energy_above_hull_meV_per_atom": 69, "magnetic_order": "antiferromagnetic", "kind_of_order_is_decided_in_this_method": false}, "notes_on_the_results": {"notes": ["The plasma frequency is 2.77 eV along b, 1.65 at 2° from the normal to the bc plane and 1.46 at 2° from c, with a root mean square of 2.04. On their own k-mesh, these sums have 0.78 states per eV and atom at the Fermi level.", "The resistivity times λ is 18.4 × 10⁻¹⁶ Ω m² along b, 43.4 at 6° from the normal to the bc plane and 51.2 at 6° from c, with a harmonic mean of 31.0.", "The remaining notes are on the crystal's structure and ground state.", "The magnetic order is undecided, since the lowest states are too close to rank with confidence. Only some starts reach its moments, and DFT often gives such a metal moments that the real one lacks, so this one's may not be real."]}, "run_times": {"this_property": ["r²SCAN single point with band energies, 8 runs (14 atoms, 288 k-points, spin-polarised): from 92 s (bands at 64 k-points) to 2.8 min (bands at 320 k-points) on 16 vCPUs, summing to 18 min.", "BoltzTraP2, band interpolation and Boltzmann transport, 4 runs (14 atoms): from 3 s (22 bands, 64 irreducible k-points) to 12 s (24 bands, 1,058 irreducible k-points) on 4 vCPUs (AMD EPYC), summing to 25 s.", "Together these used 4.8 vCPU-hours."]}}